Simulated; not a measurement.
{"formula": "CaNi4Ir2", "space_group": "I4/mmm", "property": "magnetic moments under pressure", "method": {"name": "r²SCAN, from cells of slightly less and more volume with the shape and atoms relaxed, at 0 K", "program": "dft", "known_error": "In our tests of r²SCAN on three strongly magnetic metals, the net moment's fall with pressure was within 12% of the measured one in two of them, but three times too small in YFe₂, and in 29 crystals whose d ln m/d ln V was 1 or more, another meta-GGA found no magnetic order in half, and typically differed by a factor of two in the rest."}, "notes": ["The values leave out spin–orbit coupling."], "caution": "The crystal's structure or ground state is in some doubt; see the notes after the results.", "values": {"log_moment_slope_with_log_volume": 11.7, "hydrostatic_bulk_modulus_GPa": 184}, "structure": {"cell": {"a": 6.167, "c": 5.057}, "sites": [["Ca", "2a", 0, 0, 0], ["Ni", "8h", 0.3069, 0.3069, 0], ["Ir", "4d", 0, 0.5, 0.25]], "relaxed_in": "r²SCAN", "starting_structure": "a calculated one from the Alexandria database"}, "ground_state": {"method": "r²SCAN", "program": "dft", "energy_above_hull_meV_per_atom": 102, "magnetic_order": "antiferromagnetic", "kind_of_order_is_decided_in_this_method": false}, "notes_on_the_results": {"notes": ["With 2% less and more volume (steps of 0.02 in ln V), and the shape and atoms relaxed, in the same magnetic order, the pressure changes by +3.85 and −3.51 GPa, which is a bulk modulus of 184 GPa. Each 1% of volume changes a by 0.38% and c by 0.25%.", "The integral of the spin density's size, which is 0.24 μB per atom, changes by −26.86% when squeezed and by +20.04% when stretched, so d ln m/d ln V is 11.72.", "The remaining notes are on the crystal's structure and ground state.", "The magnetic order is undecided, since the lowest states are too close to rank with confidence. Only some starts reach its moments, and DFT often gives such a metal moments that the real one lacks, so this one's may not be real.", "Spin–orbit coupling takes the ground state's largest spin moment from 0.33 to 0.23 μB."]}, "run_times": {"this_property": ["r²SCAN relaxation in a fixed cell, 5 runs (14 atoms, 448 k-points, spin-polarised): from 22 s (1 step) to 39 s (3 steps) on 16 vCPUs (AMD EPYC), summing to 2.9 min."]}}